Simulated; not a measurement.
{"material": "amorphous Ga₇₅Fe₂₅", "nominal_atomic_percent": {"Fe": 25.0, "Ga": 75.0}, "how_its_cells_were_made": "The learned potential PET-OMat-S 1.0 cooled 6 melts of about 100 atoms (starting temperature 1000 to 1200 K) at 8 to 9.1 K/ps, with its pressure corrected to DFT's, to 45% of their starting temperature, and then to 300 K in a few ps. VASP, in r²SCAN at one k-point, with collinear spin from a ferromagnetic start, then relaxed each glass's atoms and volume at 0 K. So fast a quench leaves more disorder than a real glass has, and the composition may really crystallise or unmix.", "cell": "Number 4 of 6. One cell's values scatter about the glass's.", "atoms_in_the_cell": {"Fe": 25, "Ga": 76}, "structure": {"method": "A learned potential's quench, relaxed in r²SCAN by VASP.", "cubic_cell_side_angstrom": 11.694, "positions_angstrom": {"Fe": [[0.9, 0.68, 10.28], [3.51, 6.51, 11.03], [5.95, 4.11, 2.3], [9.84, 3.85, 10.82], [9.35, 8.07, 7.77], [2.06, 9.21, 3.67], [1.15, 8.2, 11.18], [3.95, 4.21, 0.18], [3.38, 8.79, 10.01], [6.81, 0.46, 0.02], [5.07, 6.51, 6.33], [10.42, 1.27, 9.41], [9.15, 3.18, 8.53], [1.04, 0.41, 1.09], [9.1, 10.64, 3.74], [7.73, 7.69, 0.49], [0.98, 4.87, 7.95], [1.45, 10.59, 5.85], [0.02, 0.14, 7.62], [11.42, 10.41, 11.03], [2.32, 10.7, 11.29], [0.93, 9.53, 1.53], [0.56, 4.78, 3.08], [11.5, 6.92, 7.33], [4.66, 1.92, 7.86]], "Ga": [[5.74, 8.42, 2.14], [3.11, 10.89, 2.01], [1.77, 7.08, 8.96], [0.96, 2.41, 2.43], [6.98, 2.63, 7.78], [5.25, 5.05, 4.4], [9.16, 11.5, 11.17], [10.86, 4.28, 1.28], [10.1, 5.39, 8.49], [5.54, 2.39, 0.52], [6.01, 0.17, 6.73], [7.25, 9.88, 11.58], [9.78, 1.37, 3.33], [2.44, 4.63, 9.96], [5.2, 4.26, 7.01], [11.34, 9.37, 7.1], [10.99, 1.86, 0.14], [1.83, 5.23, 1.01], [8.27, 7.86, 9.89], [8.73, 9.15, 5.59], [1.48, 10.28, 9.0], [3.73, 7.46, 4.41], [8.92, 5.77, 0.1], [10.54, 10.97, 1.69], [11.02, 8.19, 9.53], [5.96, 0.75, 9.54], [3.22, 8.98, 7.37], [7.17, 6.67, 7.57], [8.08, 2.88, 1.26], [4.74, 10.86, 11.27], [5.38, 9.64, 8.89], [0.3, 3.11, 9.57], [3.16, 0.16, 6.98], [4.3, 6.06, 1.97], [11.27, 2.87, 7.07], [8.15, 2.01, 10.41], [10.44, 8.27, 0.53], [10.32, 6.24, 3.34], [3.23, 0.78, 9.51], [1.25, 7.1, 2.82], [7.76, 0.7, 4.99], [8.0, 0.12, 2.0], [5.43, 11.65, 2.02], [1.15, 1.39, 5.6], [7.65, 3.34, 3.94], [3.54, 3.37, 2.43], [2.62, 3.2, 7.65], [6.07, 5.45, 11.57], [8.53, 8.88, 2.33], [1.29, 8.06, 5.64], [3.21, 8.48, 0.97], [7.61, 9.93, 7.9], [9.87, 10.53, 8.91], [11.67, 5.76, 10.75], [2.46, 2.18, 0.01], [0.98, 11.49, 3.47], [6.92, 7.19, 4.75], [3.9, 10.34, 4.74], [9.11, 0.92, 7.32], [8.86, 3.97, 6.13], [7.57, 4.7, 9.59], [7.41, 6.1, 2.4], [4.54, 6.77, 8.72], [11.04, 9.05, 3.57], [6.67, 10.06, 4.0], [2.13, 3.69, 4.62], [10.9, 3.27, 4.43], [0.34, 5.49, 5.45], [4.04, 2.19, 5.51], [9.4, 6.53, 5.83], [5.49, 1.92, 3.59], [5.63, 8.96, 6.22], [10.58, 11.35, 5.42], [5.54, 7.95, 11.11], [2.78, 5.85, 6.68], [4.74, 3.36, 9.78]]}}, "density": {"method": "The volume that VASP's r²SCAN gave after the learned potential's quench.", "known_error": "Against 31 measured amorphous metals it was 3% high on average, and its root-mean-square error in a change was 9%.", "g_per_cm3": 6.95}}